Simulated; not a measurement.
{"formula": "BaGdCl5", "space_group": "C2/c", "property": "electronic permittivity and Born charges", "method": {"name": "HSE06 perturbation theory, with the ions held, on the structure from r²SCAN+rVV10, in its magnetic order", "program": "dft", "known_error": "In our tests of HSE06 on 15 magnetic insulators, beside four in which it gave no value or didn't finish, the electronic permittivity was typically 6% from the measured one, and no crystal's mean error was much over 10%, except in two compounds of Eu, whose values were 20 and 51% too high."}, "notes": ["The indices and the reflectance, at normal incidence, hold well below the gap and above the vibrations, and the polarisability is by Clausius and Mossotti's relation. A single permittivity is a mean over directions, and the single index and the reflectance follow from the mean electronic permittivity. The principal indices are listed lowest first, and the birefringence is their spread.", "Tensors have x along a and y in the plane of a and b, and a Born tensor is that of the atom at its site's listed position, with a row for each direction of the field. An element's sites are numbered in the structure's order.", "The structure's stability wasn't tested in HSE06.", "The remaining notes are on the crystal's structure and ground state.", "The gap of a halide in r²SCAN+rVV10 is typically 25 to 35% too narrow, by our tests.", "r²SCAN+rVV10 can choose the wrong magnetic order, or give one to a crystal that really has none."], "caution": "The crystal's structure or ground state is in some doubt; see the notes after the results.", "structure": {"cell": {"a": 5.503, "b": 19.169, "c": 6.802, "beta": 92.89}, "sites": [["Ba", "4e", 0, 0.1721, 0.25], ["Gd", "4e", 0, 0.4224, 0.25], ["Cl", "4e", 0, 0.8711, 0.25], ["Cl", "8f", 0.0074, 0.3108, 0.9959], ["Cl", "8f", 0.2453, 0.4678, 0.598]], "relaxed_in": "r²SCAN+rVV10", "starting_structure": "a calculated one from the Materials Project"}, "values": {"electronic_permittivity": 3.39, "refractive_index": 1.84, "principal_refractive_indices": [1.82, 1.845, 1.854], "birefringence": 0.034, "reflectance_below_the_gap": 0.087, "electronic_polarisability_Å3_per_formula_unit": 18.9, "electronic_permittivity_tensor": [[3.38, 0, 0.06], [0, 3.4, 0], [0.06, 0, 3.37]], "born_charges_e": [{"site": "Ba", "mean": 2.82, "tensor": [[2.79, 0, 0.14], [0, 2.9, 0], [0.12, 0, 2.77]]}, {"site": "Gd", "mean": 3.82, "tensor": [[3.69, 0, 0.09], [0, 3.98, 0], [0.07, 0, 3.8]]}, {"site": "Cl1", "mean": -1.38, "tensor": [[-2.11, 0, 0.05], [0, -0.86, 0], [0.05, 0, -1.19]]}, {"site": "Cl2", "mean": -1.35, "tensor": [[-1.21, 0.02, 0.02], [0.02, -1.54, -0.2], [0.01, -0.22, -1.3]]}, {"site": "Cl3", "mean": -1.28, "tensor": [[-0.97, 0.41, -0.16], [0.37, -1.47, -0.33], [-0.14, -0.43, -1.39]]}]}, "ground_state": {"method": "r²SCAN+rVV10", "program": "dft", "energy_above_hull_meV_per_atom": 0, "magnetic_order": "ferromagnetic", "kind_of_order_is_decided_in_this_method": false}, "notes_on_the_results": {"notes": ["The remaining notes are on the crystal's structure and ground state.", "The magnetic order is undecided, since the lowest states are too close to rank with confidence."]}, "run_times": {"this_property": ["HSE06 single point (14 atoms, 10 k-points, spin-polarised): 17 s on 16 vCPUs (AMD EPYC).", "HSE06 DFPT permittivity and Born charges with their ground state (14 atoms, 10 k-points, further k-points of its own for the field's response, spin-polarised): 3.5 min on 32 vCPUs (AMD EPYC).", "Together these used 1.9 vCPU-hours."]}}